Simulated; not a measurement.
{"formula": "ScFe5", "space_group": "F-43m", "property": "optical response and colour of a metal", "method": {"name": "r²SCAN", "program": "dft", "known_error": "In our tests on 21 metals, its reflectance near 633 nm missed the measured one by 4 percentage points in the median, but by 19 to 28 in copper, TiN and AuAl₂, and in an earlier test by 38 in VN."}, "notes": ["The spectrum is that of independent particles, without local fields or spin–orbit coupling. The free electrons' damping isn't calculated, but taken as 0.1 eV. The transitions between bands are smeared by 0.1 eV, and their lifetimes, which would smooth peaks and dips, are left out.", "A reflectance is a flat surface's at normal incidence, and the colour is that of its mirror reflection in daylight. They and ε are means over polarisations. The film is free-standing and has that mean ε, and the sunlight is AM1.5G. The sphere is far smaller than the wavelength, and a value for a range is a mean over photon energy. The dip is the lowest clear local minimum from 390 to 750 nm, and its place is only rough.", "These are the figures of the magnetic order that is given, and can change much with that order. The plasma energy and colour can be far off if the moments are false.", "The lowest plasmon is taken as the first energy at which ε₁ rises through zero with an ε₂ under 2, or under 5 if that zero is sharp. The strongest peak of energy loss can lie far higher. Over 8 eV ε₁ often grazes zero, so the plasmon can be many eV wide, and another zero could have counted. Its energy hasn't been tested against measurement.", "The remaining notes are on the crystal's structure and ground state.", "r²SCAN puts the magnetic metals Cr, Fe and Co too low in energy beside many of their compounds, so one that has been made can seem unstable, most of all where that element is among its competing phases.", "r²SCAN can give a metal moments that are too large, or that the real one lacks, and can choose the wrong order."], "caution": "The crystal's structure or ground state is in some doubt; see the notes after the results.", "values": {"unscreened_plasma_energy_of_free_electrons_eV": 3.67, "lowest_plasmon_eV": 9.51, "interband_onset_eV": null, "reflectance_percent": {"450 nm": 56, "550 nm": 59, "633 nm": 65, "650 nm": 65}, "permittivity_at_633_nm": {"ε1": -8.2, "ε2": 30}, "dip_in_reflectance": {"wavelength_nm": 500, "reflectance_percent": 51}, "interband_ε2": {"0.5 eV": 41, "0.75 eV": 58, "1 eV": 47, "1.25 eV": 32, "1.5 eV": 33, "2 eV": 28, "3 eV": 15, "5 eV": 8.0}, "plasmonic_quality_−ε1/ε2_at_633_nm": 0.27, "colour_CIELAB": {"L*": 81, "a*": 6, "b*": 4, "C*": 7}, "sunlight_absorbed_by_an_opaque_piece_percent": 39, "daylight_through_a_10_nm_film_percent": 22, "absorption_of_a_small_sphere_in_water_um2_per_um3": {"400 to 700 nm": 14, "700 to 1350 nm": 3.9}, "mean_interband_ε2_from_800_to_2500_nm": 44}, "structure": {"cell": {"a": 6.834}, "sites": [["Sc", "4a", 0, 0, 0], ["Fe", "4c", 0.25, 0.25, 0.25], ["Fe", "16e", 0.6248, 0.6248, 0.6248]], "relaxed_in": "r²SCAN", "starting_structure": "a calculated one from the Alexandria database"}, "ground_state": {"method": "r²SCAN", "program": "dft", "energy_above_hull_meV_per_atom": 42, "magnetic_order": "ferrimagnetic"}, "notes_on_the_results": {"notes": ["The mean ε₁ first rises through zero at 0.46 eV, but with an ε₂ of 50 that is too damped to count as a plasmon. The lowest zero that is sharp, or has little loss, is the plasmon at 9.51 eV.", "Up to 8 eV, the mean ε₂ of the transitions between bands has a local peak of 58 at 0.8 eV. It is already over 1 at 0.3 eV, the lowest energy that is looked at, so no onset is given. A clear window, in which it stays under 1 just above the plasmon, is looked for only where the plasmon lies under 5 eV.", "The absorption of a small sphere of it in water has no strong, clear peak between 0.5 and 5 eV, but rises to 67 μm² per μm³ by 5 eV. The sphere's plasmon needs ε₁ near −3.5 and a small ε₂.", "The remaining notes are on the crystal's structure and ground state.", "Learned potentials relaxed some other structures of this formula and put them higher, and DFT didn't calculate them, so one may still be lower."]}, "run_times": {"this_property": ["r²SCAN single point with independent-particle optics (6 atoms, 10×10×10 k-mesh, 108 bands, k·p interpolation between the k-points, spin-polarised): 1.9 min on 4 vCPUs (AMD EPYC)."]}}